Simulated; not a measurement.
{"formula": "TlCuSe", "space_group": "P4/nmm", "property": "electronic permittivity and Born charges", "method": {"name": "HSE06 perturbation theory, with the ions held, on the structure from r²SCAN+rVV10", "program": "dft", "known_error": "In our tests of HSE06 on 19 crystals without moments, the electronic permittivity was typically 2% from the measured one, and at worst 35% too low."}, "notes": ["The indices and the reflectance, at normal incidence, hold well below the gap and above the vibrations, and the polarisability is by Clausius and Mossotti's relation. A single permittivity is a mean over directions, and the single index and the reflectance follow from the mean electronic permittivity. The principal indices are listed lowest first, and the birefringence is their spread.", "Tensors have x along a and y in the plane of a and b, and a Born tensor is that of the atom at its site's listed position, with a row for each direction of the field.", "The structure's stability wasn't tested in HSE06.", "The remaining notes are on the crystal's structure and ground state.", "r²SCAN+rVV10 puts Cu's and Ag's filled d levels too high, so such a compound's gap is typically 0.6 to 1.1 eV too narrow, and can close."], "caution": "Some of these results are doubtful; see the notes after them.", "values": {"electronic_permittivity": 12.3, "refractive_index": 3.5, "principal_refractive_indices": [3.241, 3.624, 3.624], "birefringence": 0.383, "reflectance_below_the_gap": 0.309, "electronic_polarisability_Å3_per_formula_unit": 12.6, "electronic_permittivity_tensor": [[13.1, 0, 0], [0, 13.1, 0], [0, 0, 10.5]], "born_charges_e": [{"site": "Tl", "mean": 2.3, "tensor": [[2.58, 0, 0], [0, 2.58, 0], [0, 0, 1.74]]}, {"site": "Cu", "mean": 1.03, "tensor": [[1.14, 0, 0], [0, 1.14, 0], [0, 0, 0.82]]}, {"site": "Se", "mean": -3.33, "tensor": [[-3.72, 0, 0], [0, -3.72, 0], [0, 0, -2.56]]}]}, "structure": {"origin_choice": 2, "cell": {"a": 4.008, "c": 8.336}, "sites": [["Tl", "2c", 0.25, 0.25, 0.3475], ["Cu", "2a", 0.75, 0.25, 0], ["Se", "2c", 0.25, 0.25, 0.8201]], "relaxed_in": "r²SCAN+rVV10", "starting_structure": "a calculated one from the Open Quantum Materials Database"}, "ground_state": {"method": "r²SCAN+rVV10", "program": "dft", "energy_above_hull_meV_per_atom": 26, "magnetic_order": "none"}, "notes_on_the_results": {"notes": ["Those differ slightly, which adds to the error of any difference between the runs, and can by itself fail a check.", "The field's first k-mesh was too coarse, so HSE06's response is from a finer one.", "Where the gap without exact exchange is narrow or closed, as it is here, HSE06's electronic permittivity can be far off.", "Spin–orbit coupling closes the gap in r²SCAN+rVV10, so these values, which leave it out, may be far off.", "The remaining notes are on the crystal's structure and ground state.", "Another structure of this formula, one built by analogy with a form of TlAgSe, in space group Pnma, lies 11 meV per atom below the crystal.", "Spin–orbit coupling takes the ground state's density of states at the Fermi level from 0.00 to 0.03 per eV per atom."]}, "run_times": {"this_property": ["HSE06 single point (6 atoms, 64 k-points): 14 s on 16 vCPUs (Intel Xeon).", "HSE06 DFPT permittivity and Born charges with their ground state (6 atoms, 64 k-points): 4.2 min on 16 vCPUs (Intel Xeon).", "r²SCAN DFPT permittivity and Born charges with their ground state (6 atoms, 64 k-points): 91 s on 4 vCPUs (Intel Xeon).", "r²SCAN DFPT permittivity and Born charges with their ground state (6 atoms, 192 k-points, 4,000-point k-mesh for the density and further k-points of its own for the field's response): 2.6 min on 16 vCPUs (Intel Xeon).", "HSE06 DFPT permittivity and Born charges with their ground state (6 atoms, 216 k-points, further k-points of its own for the field's response): 4.1 min on 32 vCPUs (Intel Xeon).", "Together these used 4.2 vCPU-hours."]}}